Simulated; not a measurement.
{"material": "amorphous Mo₇₂Ni₁₆Nb₁₂", "nominal_atomic_percent": {"Mo": 72.0, "Nb": 12.0, "Ni": 16.0}, "how_its_cells_were_made": "The learned potential PET-MAD-S 1.6 cooled 6 melts of about 100 atoms (starting temperature 2100 to 2300 K) at 16 to 53 K/ps, with its pressure corrected to DFT's, to 45% of their starting temperature, and then to 300 K in a few ps. VASP, in r²SCAN at one k-point, without spin, then relaxed each glass's atoms and volume at 0 K. So fast a quench leaves more disorder than a real glass has, and the composition may really crystallise or unmix.", "cell": "Number 3 of 5. One cell's values scatter about the glass's.", "atoms_in_the_cell": {"Mo": 72, "Nb": 12, "Ni": 16}, "structure": {"method": "A learned potential's quench, relaxed in r²SCAN by VASP.", "cubic_cell_side_angstrom": 11.558, "positions_angstrom": {"Mo": [[8.57, 7.31, 1.33], [10.81, 5.88, 6.4], [3.17, 1.83, 7.05], [5.99, 8.2, 1.51], [6.06, 9.68, 4.17], [9.66, 0.63, 5.97], [7.08, 7.24, 3.8], [2.62, 9.11, 10.24], [4.19, 6.45, 6.82], [10.45, 10.97, 0.9], [10.64, 0.92, 8.63], [6.95, 6.34, 8.19], [2.06, 8.86, 7.47], [7.06, 10.8, 6.69], [4.16, 9.27, 6.03], [9.01, 9.76, 5.0], [3.88, 1.33, 1.9], [0.39, 1.15, 10.91], [2.62, 4.7, 10.64], [8.99, 2.37, 3.43], [1.94, 2.66, 0.75], [10.27, 8.69, 11.53], [1.1, 2.78, 8.9], [7.8, 5.14, 10.44], [5.19, 9.67, 10.96], [7.43, 2.79, 5.59], [4.46, 7.57, 4.04], [6.52, 8.06, 6.26], [9.63, 6.98, 3.89], [0.32, 3.67, 2.73], [2.96, 4.38, 7.82], [6.9, 9.14, 8.7], [5.91, 2.3, 3.18], [9.05, 8.06, 7.03], [0.24, 10.14, 10.0], [11.33, 6.69, 1.97], [4.76, 3.71, 0.48], [5.63, 3.8, 7.46], [5.51, 10.86, 1.97], [10.27, 3.38, 7.17], [1.17, 7.15, 11.35], [9.49, 4.8, 1.51], [8.36, 9.65, 2.39], [9.21, 10.26, 8.77], [10.06, 4.32, 4.57], [7.48, 0.27, 4.09], [0.95, 0.76, 2.37], [4.99, 5.19, 9.57], [11.36, 10.33, 7.04], [8.88, 0.84, 10.73], [10.34, 2.18, 1.2], [3.44, 8.59, 1.56], [8.14, 5.43, 6.03], [3.05, 10.57, 3.31], [5.87, 0.88, 11.53], [4.73, 8.02, 8.8], [0.25, 4.35, 11.54], [8.21, 1.5, 7.84], [4.26, 6.71, 11.52], [9.71, 3.31, 10.03], [7.95, 0.57, 1.58], [1.82, 0.11, 8.68], [10.25, 6.13, 10.81], [0.42, 10.79, 4.56], [0.44, 5.15, 8.78], [7.78, 9.83, 11.3], [2.19, 1.35, 4.56], [1.15, 9.58, 1.41], [11.35, 8.24, 5.55], [4.43, 3.42, 5.38], [2.55, 6.77, 9.0], [7.61, 4.7, 3.4]], "Nb": [[1.86, 8.15, 4.05], [3.76, 2.05, 9.97], [2.86, 11.28, 0.07], [1.22, 3.77, 5.78], [3.02, 3.35, 3.25], [6.67, 2.64, 9.8], [4.35, 10.86, 8.41], [2.36, 5.71, 1.9], [5.04, 5.24, 2.69], [4.85, 0.46, 5.11], [11.35, 7.8, 8.69], [7.47, 3.16, 0.9]], "Ni": [[3.08, 5.53, 4.71], [5.64, 1.29, 7.61], [5.78, 5.51, 5.24], [6.57, 7.4, 10.67], [11.27, 1.89, 4.49], [2.42, 11.05, 6.23], [0.69, 5.88, 4.21], [8.76, 7.76, 9.66], [10.77, 9.12, 2.99], [1.63, 6.51, 6.52], [6.81, 11.52, 9.37], [9.45, 5.77, 8.43], [8.03, 3.97, 8.11], [0.6, 1.31, 6.66], [6.68, 5.75, 0.99], [10.03, 0.08, 3.25]]}}, "density": {"method": "The volume that VASP's r²SCAN gave after the learned potential's quench.", "known_error": "Against 31 measured amorphous metals it was 3% high on average, and its root-mean-square error in a change was 9%.", "g_per_cm3": 9.64}, "resistivity": {"method": "Calculated by the Kubo–Greenwood formula, in r²SCAN without spin, by our plane-wave PAW DFT code, at 500 eV on a shifted 3×3×3 mesh. The formula's delta function is broadened to a half-width of 0.1 eV at 1/e of its height. The conductivity is averaged over the axes. The structure is VASP's relaxed one, with no thermal motion, so the temperature enters only by the Fermi function. Spin–orbit coupling, localisation beyond the cell, and a real sample's impurities, voids and surfaces are left out.", "known_error": "It narrowly missed our bar on 93 measured amorphous metals with under 40% of Mn, Fe and Co. It was about 10% low on average, and the root-mean-square error of the logarithm was 26% (32% among films), against 53% for one constant. By a split made afterwards, the 71 that are based on transition metals give 21% against 28%, with 83% of clearly different pairs in the right order, where our bar is 85%. All ten that measure over 300 µΩ cm came out at 0.4 to 0.7 of that. Only one of the 93 held nitrogen, and none was a boride or phosphide of an early transition metal.", "at_300_k_microohm_cm": 110.0, "at_other_broadenings_microohm_cm": {"0.05 eV": 112.0, "0.2 eV": 109.0, "0.4 eV": 105.0}, "notes_on_the_results": {"cautions": ["Among the checked alloys that were calculated at 100 to 200 µΩ cm, one constant did as well as this method (22%), so a small difference from another such alloy may not be real."]}}, "density_of_states": {"method": "Our sums over the same levels, in r²SCAN without spin, by our plane-wave PAW DFT code, each broadened by exp(−x²/s²) with s = 0.15 eV, and counting both spins.", "known_error": "It wasn't checked against measurements. A measured Sommerfeld coefficient is larger than the bare one, by the electrons' coupling to vibrations and spins.", "at_the_fermi_level_per_ev_and_atom": 0.87}, "run_times": ["r²SCAN ground state and Kubo–Greenwood sums in our DFT code (100 atoms): 371 s on 16 vCPUs (AMD EPYC)."]}